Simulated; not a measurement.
{"material": "amorphous SiO₂/largely crystalline HfO₂ with an oxide layer of 75% Ca and 25% Zr", "family": "dipole layers between amorphous silica and largely crystalline hafnia", "design": {"dopant": "Ca", "codopant": "Zr", "share": 25}, "added_cations_1e14_per_cm2": {"Ca": 5.44, "Zr": 1.81}, "method": "Learned potentials made this structure. NEP89 quenched the two films, and PET-MAD relaxed them, and then, with every mass set to 25 u, melted the middle of the stack at 5000 K, held it at 3200 K for 4.5 ps, cooled it to 1400 K in 9 ps and then to 100 K, and relaxed it. r²SCAN at 500 eV (PAW, Γ point, dipole correction) then relaxed it for up to 12 steps, towards 0.12 eV/Å. Atoms tagged 0 stayed where the potentials put them, and those tagged 2 moved as one body. The undoped stacks' and crystalline oxides' values were calculated beforehand in the DFT code, with the same PAW files. A threshold shift is the vacuum step of a blank, which is the same stack with a layer of HfO₂, less this stack's.", "check_against_measurements": "This method missed its check: for six elements, differences between mean shifts were 0.32 V off, where 0.25 was allowed and predicting no change gives 0.44. That supports a large change's direction, and not its size. The other quantities are unchecked. No measured shift was compared for Ca. No measured shift was compared for Zr.", "limits": "There is no silicon channel, gate metal or fixed charge, and the layer was put at the interface by hand. The potentials have no explicit long-range electrostatics. PET-MAD's energies favour large dipoles more than r²SCAN's do, so it probably exaggerates differences between layers. The slab's free faces can set its gap. The melt's height is fixed by an assumed volume for each oxide, which the added thickness mostly repeats.", "note": "This is one small glass. Its step scatters from glass to glass by 0.6 to 1.2 V, depending on the layer, so only the mean of many is a prediction. A state's shares are as the DFT code divides it among the atoms, and another division would give other shares.", "zero_of_the_shifts": "The blank only adds HfO₂ to HfO₂, which should shift nothing, yet its vacuum step lies 0.26 ± 0.05 V from that of the stack with no layer, for an unknown cause. So the zero of these shifts is unsure by about that much, and those from the blank were mostly more negative than the measured ones.", "threshold_shift_of_all_cells_V": {"mean": -0.646, "standard_error": 0.07, "cells": 127, "mean_from_the_stack_with_no_layer": -0.382}, "r2SCAN": {"vacuum_step_hafnia_less_silica_eV": -0.672, "slab_gap_eV": 4.354, "highest_filled_state_shares": {"Si": 0.0, "O": 0.95, "Hf": 0.04, "Ca": 0.0, "Zr": 0.0}, "lowest_empty_state_shares": {"Si": 0.3, "O": 0.6, "Hf": 0.02, "Ca": 0.07, "Zr": 0.01}, "threshold_shift_V": -0.732, "largest_force_left_eV_per_angstrom": 0.109, "dopants": {"Ca": {"effective_coordination_number": 4.93, "oxygen_bond_angstrom": 2.363, "share_of_its_oxygens_on_Si": 0.54, "share_of_its_oxygens_on_Hf": 0.54}, "Zr": {"effective_coordination_number": 4.55, "oxygen_bond_angstrom": 2.025, "share_of_its_oxygens_on_Si": 0.5, "share_of_its_oxygens_on_Hf": 0.4}}, "Si_O_Si_bridges": 42, "oxygens_on_one_Si": 12, "O_O_bonds": 0}, "structure_from_the_learned_potentials": {"cell_angstrom": [10.5, 10.5, 28.0], "elements": "Si O Si O O Si Si O Si O O O O Si O Si O O O O Si O Si O O Si Si Si O O O O Si O O Si O O O Si O O O Si O Si O O O O O O O Si Si O O O O O O O Si Si Si O Si O O Si O O O Hf O O O Hf Hf O Hf O O O O O O O O O O Hf O O O Hf O O O Hf O O O O O Hf O O O Hf O Hf O Hf Hf O Hf O O O O O Hf Hf O Hf Hf O O O Hf O Hf Hf O O Hf O O O Hf O Hf Hf O O Ca Ca Ca O Zr O Zr O O O Ca O Ca Ca O O", "tags": "000011000110111111111010000111101010110101001101010011001110000000001100122111212212122122211111112122112221221221221211122211112212211221222111111111111111111111", "positions_angstrom": [[4.75, 7.036, 8.461], [2.42, 5.132, 5.715], [0.911, 1.338, 5.98], [9.968, 1.146, 5.211], [7.58, 1.612, 12.21], [7.818, 6.279, 8.981], [4.015, 5.354, 6.093], [6.361, 6.863, 8.671], [9.177, 10.267, 5.644], [8.597, 7.808, 9.061], [4.957, 1.41, 11.557], [8.077, 5.046, 7.814], [0.962, 5.136, 12.364], [3.703, 0.804, 10.6], [6.842, 4.435, 12.667], [9.247, 9.094, 9.905], [2.529, 4.92, 10.281], [6.389, 9.752, 11.732], [4.355, 0.904, 9.102], [2.469, 8.273, 8.986], [1.266, 4.608, 9.211], [4.184, 5.686, 7.702], [3.162, 8.225, 10.437], [8.884, 2.545, 7.926], [4.571, 6.675, 5.304], [6.017, 2.934, 6.068], [1.333, 4.062, 6.308], [6.515, 0.828, 11.338], [2.244, 7.375, 11.5], [3.493, 5.62, 12.744], [3.479, 9.698, 11.009], [9.097, 10.41, 7.284], [10.309, 4.685, 13.425], [2.568, 8.235, 5.324], [4.381, 4.426, 18.43], [8.727, 3.839, 6.952], [7.764, 9.123, 13.957], [6.84, 1.038, 9.729], [7.56, 3.459, 5.863], [7.723, 5.69, 12.104], [10.188, 4.301, 6.315], [2.38, 1.48, 11.172], [1.618, 2.688, 5.474], [0.97, 7.788, 8.676], [0.756, 6.174, 8.878], [7.487, 8.739, 12.431], [4.386, 8.223, 7.4], [9.73, 3.136, 13.209], [6.209, 0.022, 7.32], [9.506, 0.348, 9.628], [0.701, 8.116, 7.142], [10.209, 9.089, 5.123], [0.206, 3.667, 9.909], [2.294, 5.712, 11.673], [6.171, 10.5, 5.69], [0.667, 1.459, 7.58], [7.981, 5.592, 10.461], [4.233, 8.792, 13.738], [4.428, 7.31, 10.035], [5.818, 1.536, 5.228], [7.659, 10.104, 5.114], [1.819, 3.884, 7.83], [4.148, 8.184, 5.778], [5.887, 1.155, 8.429], [1.2, 8.951, 5.838], [4.926, 4.071, 5.675], [9.696, 1.158, 8.17], [5.078, 9.391, 5.188], [9.102, 5.707, 13.012], [4.324, 2.204, 15.276], [1.77, 10.483, 5.85], [5.759, 2.565, 7.638], [6.848, 7.894, 19.224], [4.427, 2.559, 22.462], [0.427, 9.563, 20.874], [9.546, 4.31, 18.871], [1.48, 2.325, 16.894], [5.469, 9.587, 18.719], [7.093, 7.809, 21.359], [8.613, 1.273, 15.217], [4.43, 6.058, 22.461], [3.284, 0.81, 22.884], [9.487, 2.563, 17.162], [5.726, 7.808, 22.831], [9.577, 0.797, 18.917], [0.429, 6.061, 20.873], [5.678, 9.562, 20.875], [6.783, 6.124, 17.257], [0.474, 4.309, 22.828], [8.203, 2.559, 21.07], [8.206, 6.059, 21.068], [10.487, 2.452, 15.325], [6.817, 9.581, 17.135], [4.286, 2.367, 16.912], [6.838, 4.316, 19.221], [5.514, 5.992, 18.799], [8.218, 4.021, 15.368], [1.628, 0.846, 19.146], [8.534, 4.309, 22.881], [0.222, 6.026, 18.749], [5.675, 2.56, 20.875], [3.286, 7.81, 22.883], [1.55, 6.245, 17.319], [1.597, 7.913, 19.248], [0.424, 2.558, 20.871], [9.679, 2.558, 22.458], [3.283, 4.31, 22.886], [3.568, 0.766, 15.209], [5.725, 4.308, 22.831], [9.682, 9.558, 22.462], [6.857, 0.728, 19.162], [9.678, 6.058, 22.459], [0.477, 0.81, 22.831], [8.127, 4.399, 17.374], [1.842, 4.309, 21.358], [2.956, 9.56, 21.071], [2.9, 0.73, 17.416], [5.678, 6.059, 20.874], [5.777, 2.016, 14.532], [9.563, 7.852, 19.06], [1.535, 4.251, 19.196], [8.536, 0.811, 22.886], [4.429, 9.56, 22.46], [7.092, 0.809, 21.36], [4.328, 7.65, 18.762], [0.211, 9.569, 18.746], [8.143, 7.806, 17.65], [3.61, 3.47, 14.631], [2.953, 2.56, 21.073], [2.956, 6.058, 21.072], [5.453, 2.652, 18.696], [5.726, 0.811, 22.833], [1.842, 0.809, 21.356], [2.768, 7.873, 17.482], [4.124, 9.555, 17.133], [8.204, 9.56, 21.078], [1.844, 7.809, 21.357], [4.316, 0.86, 18.909], [8.535, 7.806, 22.885], [0.476, 7.811, 22.83], [7.092, 4.309, 21.357], [9.278, 6.177, 17.185], [8.166, 0.857, 17.479], [0.342, 2.625, 18.744], [6.93, 2.556, 17.345], [0.527, 4.433, 14.871], [5.659, 9.778, 15.085], [4.672, 3.713, 12.661], [9.95, 9.582, 14.774], [7.048, 7.174, 12.281], [7.66, 2.694, 14.025], [0.698, 0.946, 14.304], [3.078, 7.332, 14.08], [3.598, 6.82, 15.922], [9.327, 9.479, 17.058], [8.799, 9.05, 11.452], [0.124, 2.043, 11.302], [0.287, 8.703, 9.806], [2.75, 4.462, 16.65], [2.502, 10.382, 13.42], [1.574, 9.582, 17.199], [1.479, 8.439, 14.199]]}, "structure_after_r2SCAN": {"cell_angstrom": [10.5, 10.5, 28.0], "elements": "Si O Si O O Si Si O Si O O O O Si O Si O O O O Si O Si O O Si Si Si O O O O Si O O Si O O O Si O O O Si O Si O O O O O O O Si Si O O O O O O O Si Si Si O Si O O Si O O O Hf O O O Hf Hf O Hf O O O O O O O O O O Hf O O O Hf O O O Hf O O O O O Hf O O O Hf O Hf O Hf Hf O Hf O O O O O Hf Hf O Hf Hf O O O Hf O Hf Hf O O Hf O O O Hf O Hf Hf O O Ca Ca Ca O Zr O Zr O O O Ca O Ca Ca O O", "tags": "000011000110111111111010000111101010110101001101010011001110000000001100122111212212122122211111112122112221221221221211122211112212211221222111111111111111111111", "positions_angstrom": [[4.75, 7.036, 8.461], [2.42, 5.132, 5.715], [0.911, 1.338, 5.98], [9.968, 1.146, 5.211], [7.678, 1.713, 12.086], [7.848, 6.334, 8.907], [4.015, 5.354, 6.093], [6.361, 6.863, 8.671], [9.177, 10.267, 5.644], [8.596, 7.873, 8.916], [5.012, 1.529, 11.45], [8.077, 5.046, 7.814], [0.945, 5.392, 12.228], [3.738, 0.909, 10.533], [6.845, 4.562, 12.478], [9.243, 9.112, 9.832], [2.576, 4.981, 10.234], [6.384, 9.876, 11.731], [4.354, 0.943, 9.034], [2.451, 8.372, 8.923], [1.287, 4.614, 9.212], [4.184, 5.686, 7.702], [3.17, 8.344, 10.352], [8.884, 2.545, 7.926], [4.571, 6.675, 5.304], [6.017, 2.934, 6.068], [1.333, 4.062, 6.308], [6.566, 0.925, 11.285], [2.235, 7.524, 11.406], [3.547, 5.798, 12.589], [3.506, 9.808, 10.913], [9.097, 10.41, 7.284], [10.288, 4.939, 13.267], [2.568, 8.235, 5.324], [4.506, 4.748, 18.075], [8.727, 3.839, 6.952], [7.797, 9.17, 13.87], [6.883, 1.039, 9.677], [7.56, 3.459, 5.863], [7.715, 5.845, 11.988], [10.188, 4.301, 6.315], [2.436, 1.599, 11.112], [1.618, 2.688, 5.474], [0.97, 7.788, 8.676], [0.779, 6.178, 8.866], [7.459, 8.803, 12.356], [4.386, 8.223, 7.4], [9.722, 3.402, 13.01], [6.209, 0.022, 7.32], [9.529, 0.339, 9.607], [0.701, 8.116, 7.142], [10.209, 9.089, 5.123], [0.256, 3.665, 9.923], [2.314, 5.867, 11.568], [6.171, 10.5, 5.69], [0.667, 1.459, 7.58], [8.068, 5.706, 10.388], [4.282, 8.996, 13.504], [4.409, 7.371, 10.007], [5.818, 1.536, 5.228], [7.659, 10.104, 5.114], [1.819, 3.884, 7.83], [4.148, 8.184, 5.778], [5.887, 1.155, 8.429], [1.2, 8.951, 5.838], [4.926, 4.071, 5.675], [9.696, 1.158, 8.17], [5.078, 9.391, 5.188], [9.082, 5.965, 12.887], [4.322, 2.471, 14.958], [1.77, 10.483, 5.85], [5.759, 2.565, 7.638], [6.976, 8.214, 18.842], [4.571, 2.891, 22.075], [0.57, 9.894, 20.487], [9.667, 4.633, 18.527], [1.55, 2.547, 16.52], [5.592, 9.904, 18.368], [7.237, 8.14, 20.972], [8.691, 1.518, 14.949], [4.573, 6.389, 22.074], [3.428, 1.141, 22.497], [9.567, 2.904, 16.816], [5.87, 8.139, 22.445], [9.706, 1.119, 18.548], [0.573, 6.393, 20.487], [5.821, 9.893, 20.489], [6.894, 6.457, 16.88], [0.618, 4.64, 22.442], [8.347, 2.89, 20.684], [8.349, 6.391, 20.682], [10.57, 2.654, 15.006], [6.924, 9.915, 16.787], [4.331, 2.686, 16.579], [6.963, 4.645, 18.829], [5.626, 6.323, 18.416], [8.226, 4.341, 15.05], [1.75, 1.167, 18.794], [8.677, 4.641, 22.495], [0.327, 6.354, 18.365], [5.818, 2.892, 20.488], [3.429, 8.142, 22.496], [1.631, 6.59, 16.922], [1.717, 8.23, 18.869], [0.568, 2.89, 20.484], [9.822, 2.89, 22.072], [3.426, 4.641, 22.5], [3.575, 1.033, 14.915], [5.868, 4.64, 22.444], [9.825, 9.89, 22.075], [6.981, 1.059, 18.801], [9.822, 6.39, 22.072], [0.621, 1.142, 22.444], [8.232, 4.726, 17.039], [1.986, 4.641, 20.971], [3.099, 9.892, 20.685], [3.001, 1.02, 17.108], [5.821, 6.39, 20.487], [5.774, 2.251, 14.235], [9.674, 8.169, 18.678], [1.672, 4.562, 18.764], [8.679, 1.143, 22.499], [4.573, 9.891, 22.074], [7.236, 1.141, 20.974], [4.442, 7.975, 18.427], [0.32, 9.884, 18.379], [8.25, 8.122, 17.266], [3.581, 3.699, 14.288], [3.096, 2.892, 20.686], [3.1, 6.39, 20.685], [5.564, 2.968, 18.33], [5.869, 1.142, 22.446], [1.985, 1.14, 20.97], [2.883, 8.188, 17.142], [4.238, 9.858, 16.791], [8.348, 9.891, 20.691], [1.987, 8.141, 20.971], [4.447, 1.172, 18.564], [8.678, 8.138, 22.498], [0.62, 8.142, 22.443], [7.235, 4.641, 20.971], [9.385, 6.486, 16.819], [8.265, 1.168, 17.131], [0.444, 2.946, 18.377], [7.006, 2.854, 16.962], [0.536, 4.655, 14.685], [5.702, 10.044, 14.815], [4.656, 3.877, 12.34], [10.004, 9.765, 14.467], [6.943, 7.274, 12.158], [7.658, 2.95, 13.818], [0.666, 1.176, 13.81], [3.164, 7.522, 13.877], [3.789, 7.044, 15.688], [9.442, 9.798, 16.708], [8.756, 9.06, 11.364], [0.135, 2.056, 11.376], [0.267, 8.661, 9.82], [2.831, 4.749, 16.397], [2.536, 10.556, 13.213], [1.684, 9.898, 16.843], [1.565, 8.63, 14.055]]}, "run_times": ["melt and quench of 2 cells with the learned potential PET-MAD, 64 runs (162 atoms): 1,955 to 5,903 s each on 4 vCPUs (AMD EPYC, Intel Xeon).", "r²SCAN relaxation, 127 runs (162 atoms): 81 to 926 s each on 16 vCPUs (AMD EPYC, Intel Xeon).", "HSE06 single point, 4 runs (162 atoms): 489 to 983 s each on 16 vCPUs (AMD EPYC, Intel Xeon)."]}